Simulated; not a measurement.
{"formula": "Fr3VOF5", "space_group": "I4mm", "property": "magnetic ground state among collinear orders", "method": {"name": "r²SCAN+U (U = 1 eV on V)", "program": "dft", "known_error": "On oxides and halides with a U in our tests, it told rightly whether a magnet has a net moment or is an antiferromagnet in 158 of 184, missed measured ordered moments by 0.3 μB on average, and gave an order to 10 of 11 that really have none."}, "notes": ["The moments are spins alone, and a site's is that within a sphere whose radius is about 0.4 of its atom's shortest bond.", "The values with spin–orbit coupling rest on a further run, with no atom moved and the spins started along c. All the others leave it out.", "Nearly all the compounds of Fr from which the hull is built are copies of like elements' compounds, so a missing competing phase is likelier than usual.", "In our tests on five chlorides and bromides, the gap in r²SCAN with a U was up to 1.5 eV too narrow. We have tested no fluoride, whose gap may be several eV too narrow.", "A U can give moments to a compound with one d electron that really has none, as it does the metal SrVO₃, and VO₂, whose ions really pair."], "caution": "Some of these results are doubtful; see the notes after them.", "values": {"magnetic_order": "ferromagnetic", "kind_of_order_is_decided_in_this_method": false, "net_moment_μB_per_formula_unit": 1.0, "magnetisation_T": 0.053, "site_moments_μB": {"V": 0.75, "O": -0.11}, "with_spin_orbit": {"sizes_of_spin_moments_μB": {"V": 0.75}, "net_spin_moment_μB_per_formula_unit": 1.0}, "without_it_on_the_same_k_points": {"sizes_of_spin_moments_μB": {"V": 0.75}, "net_spin_moment_μB_per_formula_unit": 1.0}, "list_of_orders": [{"order": "spins opposed in half of the V–V pairs at 6.77 Å and half at 6.80 Å", "energy_meV_per_magnetic_atom": 0.0}, {"order": "parallel spins", "energy_meV_per_magnetic_atom": 0}, {"order": "spins opposed in half of the V–V pairs at 6.77 Å and all at 6.80 Å", "energy_meV_per_magnetic_atom": 0.1}, {"order": "spins opposed in all of the V–V pairs at 6.77 Å and none at 6.80 Å", "energy_meV_per_magnetic_atom": 0.1}]}, "structure": {"cell": {"a": 6.798, "c": 9.547}, "sites": [["Fr", "2a", 0, 0, 0], ["Fr", "4b", 0, 0.5, 0.2475], ["V", "2a", 0, 0, 0.4897], ["O", "2a", 0, 0, 0.3173], ["F", "2a", 0, 0, 0.7019], ["F", "8c", 0.2008, 0.2008, 0.513]], "relaxed_in": "r²SCAN+U (U = 1 eV on V)", "starting_structure": "a guess, made by putting other elements into another crystal's structure, with its cell estimated from like compounds, by learned potentials and a fit to DFT's volumes"}, "ground_state": {"method": "r²SCAN+U", "program": "dft", "energy_above_hull_meV_per_atom": 0}, "notes_on_the_results": {"notes": ["By their coarse meshes of k-points, the list's energies can be several meV off.", "The lowest orders that were compared lie within 1 meV per magnetic atom of each other, so in this method the crystal would order only below about 10 K, if at all, unless other pairs of spins couple more strongly.", "The magnetic order is undecided, since the lowest states are too close to rank with confidence. One of them has opposed spins and no net moment, and the values are for another.", "This is the lowest state found from five collinear starts. The list's distances and energies, per V, are from rougher runs with fewer k-points, on the structure relaxed from parallel spins. With the full k-points, and relaxed only where that promised a gain, the best other state lies within 0.1 meV per V of it. The gap depends on the order: in r²SCAN+U and on the same k-points, another state, with opposed spins and no net moment, has a gap that is 0.07 eV wider. The list leaves out the state without moments, which lies at +969.", "The electrons with a U may settle in several states, and this is the lowest that a search found in this cell."]}}